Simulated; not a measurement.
{"formula": "Ti3Ta2Al3", "space_group": "Immm", "property": "electric field gradients and quadrupole couplings", "method": {"name": "r²SCAN", "program": "dft", "known_error": "In our tests on 74 crystals, none a known magnet or with a U, 83 quadrupole couplings lay typically 10% from the measured ones, but small ones can be far off, and in four salts with nearly degenerate d orbitals Fe's Mössbauer splittings were mostly 1.6 to 3 times too large."}, "notes": ["The gradients are for atoms at rest. Vzz is the tensor's principal value of largest size. A coupling is the size of eQVzz/h, for the isotope's tabulated quadrupole moment Q (Stone, IAEA, INDC(NDS)-0833, 2021). A site's number counts its element's sites in the structure's order.", "Spin–orbit coupling is left out, which can move the gradients at and beside Ta. In our tests it moved some heavy elements' by next to nothing, and Bi's in Bi₂Se₃ by over half.", "The gradients are those of the magnetic state, whose order, uneven filling of the orbitals or slight distortion can give a site a gradient or an asymmetry that the structure's symmetry forbids. Where it makes a site's atoms differ, the largest is given. An NQR line leaves out the hyperfine field of that order, which would split it.", "The remaining notes are on the crystal's structure and ground state.", "r²SCAN can give a metal moments that are too large, or that the real one lacks, and can choose the wrong order."], "caution": "Some of these results are doubtful; see the notes after them.", "values": {"sites": {"Ti1": {"Vzz_1e21_V_per_m2": 1.95, "asymmetry": 0.71, "isotope": "49Ti", "quadrupole_coupling_size_MHz": 11.7, "highest_NQR_line_MHz": 2.36}, "Ti2": {"Vzz_1e21_V_per_m2": -3.81, "asymmetry": 0.67, "isotope": "49Ti", "quadrupole_coupling_size_MHz": 22.7, "highest_NQR_line_MHz": 4.64}, "Ta": {"Vzz_1e21_V_per_m2": -3.3, "asymmetry": 0.64, "isotope": "181Ta", "quadrupole_coupling_size_MHz": 253, "highest_NQR_line_MHz": 51.8}, "Al1": {"Vzz_1e21_V_per_m2": -2.89, "asymmetry": 0.06, "Vzz_axis": "along b", "isotope": "27Al", "quadrupole_coupling_size_MHz": 10.2, "highest_NQR_line_MHz": 3.07}, "Al2": {"Vzz_1e21_V_per_m2": -0.97, "asymmetry": 0.83, "Vzz_axis": "along b", "isotope": "27Al", "quadrupole_coupling_size_MHz": 3.43, "highest_NQR_line_MHz": 0.932}}}, "structure": {"cell": {"a": 3.948, "b": 4.041, "c": 16.694}, "sites": [["Ti", "2a", 0, 0, 0], ["Ti", "4j", 0.5, 0, 0.1193], ["Ta", "4i", 0, 0, 0.2461], ["Al", "2c", 0.5, 0.5, 0], ["Al", "4j", 0.5, 0, 0.3754]], "relaxed_in": "r²SCAN", "starting_structure": "a calculated one from the Alexandria database"}, "ground_state": {"method": "r²SCAN", "program": "dft", "energy_above_hull_meV_per_atom": 57, "magnetic_order": "antiferromagnetic", "kind_of_order_is_decided_in_this_method": false}, "notes_on_the_results": {"notes": ["By Löwdin's projections, Al1's p orbital along the axis of Vzz holds 1.01 electrons, and the two across it 0.77 each on average; Al2's p orbital along the axis of Vzz holds 0.91 electrons, and the two across it 0.84 each on average. These counts move charge from anions to cations, so they compare only between sites with like neighbours, and to about 0.03 electron. In our tests such counts followed large changes of a gradient, but not always those of about 10%.", "At Ti1, Ti2 and Ta, a coarser mesh of k-points may change the gradient by up to a quarter, or by 0.04 × 10²¹ V/m² where it is small.", "Where the asymmetry is near 1, Vzz's sign and axis say little.", "The remaining notes are on the crystal's structure and ground state.", "The magnetic order is undecided, since the lowest states are too close to rank with confidence."]}, "run_times": {"this_property": ["r²SCAN single point with electric field gradients, 2 runs (16 atoms, spin-polarised): 54 s (405 k-points) and 92 s (756 k-points) on 16 vCPUs (AMD EPYC).", "r²SCAN single point (16 atoms, 400 k-points, spin-polarised): 58 s on 16 vCPUs (AMD EPYC).", "Together these used 54 vCPU-minutes."]}}